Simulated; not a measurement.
{"formula": "MgZn2MoN4", "space_group": "I-42m", "property": "second-order optical susceptibility", "method": {"name": "r²SCAN perturbation theory to third order, for the electrons at low frequency with the ions held", "program": "The DFT code, with our own scripts for the figures over directions", "known_error": "In our tests on 17 crystals with gaps over 1.5 eV in r²SCAN, a main entry was typically 15% from the one measured with infrared light and at worst 3 times it, in NaNO₂, and small entries were far rougher."}, "notes": ["The response has local fields but no excitons, and keeps r²SCAN's own gap, which is about 2.3 eV on its k-mesh, though a mesh can miss the band edges.", "d is half of χ⁽²⁾, in Voigt's notation with x, y and z along a, b and c. Symmetry, and Kleinman's at low frequency, gives the entries that aren't listed, and all change sign in the inverted crystal.", "A powder's d is Kurtz and Perry's root mean square over orientations, which ignores phase matching. The largest d is a size, without its sign.", "A direction in square brackets is a lattice vector's.", "The remaining notes are on the crystal's structure and ground state.", "The gap in r²SCAN is typically 20 to 30% too narrow, by our tests."], "structure": {"cell": {"a": 4.69, "c": 8.945}, "sites": [["Mg", "2a", 0, 0, 0], ["Zn", "4d", 0, 0.5, 0.25], ["Mo", "2b", 0, 0, 0.5], ["N", "8i", 0.23, 0.23, 0.3803]], "relaxed_in": "r²SCAN", "starting_structure": "a calculated one from the Alexandria database"}, "values": {"powder_d_pm_per_V": 20.0, "largest_d_with_pump_and_harmonic_polarised_alike_pm_per_V": 27.4, "light_polarised_for_that_d": "along [221]", "d_pm_per_V": {"d14": -23.7}, "refractive_indices_for_light_polarised": {"across c": 2.472, "along c": 2.671}, "miller_ratio_pm_per_V": 0.124}, "ground_state": {"method": "r²SCAN", "program": "dft", "energy_above_hull_meV_per_atom": 12, "magnetic_order": "none"}, "notes_on_the_results": {"notes": ["Miller's ratio is the powder's d over the cube of the mean linear susceptibility. The run bounds its own numerical error at 0.03 pm/V in an entry of d."]}, "run_times": {"this_property": ["r²SCAN DFPT Raman tensors and χ⁽²⁾ with their ground state (8 atoms, 5×5×5 k-mesh, further k-points of its own for the field's response): 45 s on 16 vCPUs (Intel Xeon)."]}}